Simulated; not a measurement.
{"series": "A free film of a compound in the phase polar orthorhombic (Pca2₁) with (101) faces, 8 layers of cations thick, at its crystal's own lattice, with 1 × (HF taken up) on each face of the cell", "what_changes": "the compound", "about": "These values are gathered from the members' own records, and the series may have further members that aren't given here. A pair of members is compared in the methods that have both. The methods disagree on it if two put it in opposite orders, each by more than any stated margin, and it's otherwise too close to tell if one is within that margin. Signs are counted likewise. A percentage is null where the mean size is within the margin. Agreement between methods doesn't show that they're right.", "quantities": [{"quantity": "the film's energy over the compound's usual crystal, against free HF at 0 K, in meV per cation", "methods_and_checks": ["Single points, in VASP unless another code is named, on r²SCAN+rVV10 structures that the learned potential PET-MAD searched, at 0 K with static nuclei. One-shot HSE06 is HSE06's energy and levels on r²SCAN+rVV10's orbitals, without self-consistency. It hasn't been checked against measurements. A search with twice the effort, from another seed, found a lower form, by over 0.02 J/m², in 3 of 34 films with an ending or moved ions that keep their phase. The largest gain was 0.09 J/m², or 8% of their mean surface energy. The records give the forms so found, but a film with no such start may have missed as much."], "members": [{"member": "HfO2", "note": "A film that we count as having left this phase is 0.18 J/m² lower in r²SCAN+rVV10. Its faces have over 11 μC/cm² of uncancelled charge. Any faces with which it leaves its phase are passed over, so its faces needn't be those that it has at other thicknesses. The bare film that its change counts from is only metastable, 0.27 J/m² over one that has left the phase, in r²SCAN+rVV10.", "r²SCAN+rVV10": 330.1, "r²SCAN": 279.5, "PBEsol": 266.2, "LDA": 288.9, "one-shot HSE06": 257.6, "HSE06": 256.0}, {"member": "ZrO2", "note": "A film that we count as having left this phase is 0.18 J/m² lower in r²SCAN+rVV10. Its faces have over 11 μC/cm² of uncancelled charge. Any faces with which it leaves its phase are passed over, so its faces needn't be those that it has at other thicknesses. The bare film that its change counts from is only metastable, 0.24 J/m² over one that has left the phase, in r²SCAN+rVV10.", "r²SCAN+rVV10": 297.8, "r²SCAN": 252.5, "PBEsol": 245.5, "LDA": 264.8, "one-shot HSE06": 241.1}, {"member": "Hf0.5Zr0.5O2", "note": "A film that we count as having left this phase is 0.11 J/m² lower in r²SCAN+rVV10. Its faces have over 11 μC/cm² of uncancelled charge. Any faces with which it leaves its phase are passed over, so its faces needn't be those that it has at other thicknesses. The bare film that its change counts from is only metastable, 0.21 J/m² over one that has left the phase, in r²SCAN+rVV10.", "r²SCAN+rVV10": 298.7, "r²SCAN": 250.5, "PBEsol": 240.7, "LDA": 260.8, "one-shot HSE06": 233.3, "HSE06": 231.7}], "agreement": {"margin": 3.0, "all methods": {"on_each_member's_sign": {"agree": 3, "disagree": 0}, "on_each_pair's_order": {"agree": 2, "disagree": 0, "too_close_to_tell": 1}}, "r²SCAN against r²SCAN+rVV10": {"on_each_member's_sign": {"agree": 3, "disagree": 0}, "on_each_pair's_order": {"agree": 2, "disagree": 0, "too_close_to_tell": 1}, "mean_difference": -48.0, "mean_absolute_difference_as_percent_of_the_mean_size": 15.6, "mean_absolute_difference_in_changes_between_members_as_percent_of_their_mean_size": 16.4}, "PBEsol against r²SCAN+rVV10": {"on_each_member's_sign": {"agree": 3, "disagree": 0}, "on_each_pair's_order": {"agree": 2, "disagree": 0, "too_close_to_tell": 1}, "mean_difference": -58.1, "mean_absolute_difference_as_percent_of_the_mean_size": 18.8, "mean_absolute_difference_in_changes_between_members_as_percent_of_their_mean_size": 35.9}, "LDA against r²SCAN+rVV10": {"on_each_member's_sign": {"agree": 3, "disagree": 0}, "on_each_pair's_order": {"agree": 2, "disagree": 0, "too_close_to_tell": 1}, "mean_difference": -37.4, "mean_absolute_difference_as_percent_of_the_mean_size": 12.1, "mean_absolute_difference_in_changes_between_members_as_percent_of_their_mean_size": 25.4}, "one-shot HSE06 against r²SCAN+rVV10": {"on_each_member's_sign": {"agree": 3, "disagree": 0}, "on_each_pair's_order": {"agree": 2, "disagree": 0, "too_close_to_tell": 1}, "mean_difference": -64.9, "mean_absolute_difference_as_percent_of_the_mean_size": 21.0, "mean_absolute_difference_in_changes_between_members_as_percent_of_their_mean_size": 48.9}, "HSE06 against r²SCAN+rVV10": {"on_each_member's_sign": {"agree": 2, "disagree": 0}, "on_each_pair's_order": {"agree": 1, "disagree": 0}, "mean_difference": -70.6, "mean_absolute_difference_as_percent_of_the_mean_size": 22.4, "mean_absolute_difference_in_changes_between_members_as_percent_of_their_mean_size": 22.6}}}, {"quantity": "the film's gap, in eV", "methods_and_checks": ["Single points, in VASP unless another code is named, on r²SCAN+rVV10 structures that the learned potential PET-MAD searched, at 0 K with static nuclei. One-shot HSE06 is HSE06's energy and levels on r²SCAN+rVV10's orbitals, without self-consistency. The crystals' ionisation energies in HSE06, one-shot or self-consistent, against 9 from photoemission on oxides and GaN: 7% off on average (our mark is 10%), and 3 are too large in size; the changes between them are 71% off (mark 50%), and 24 of 27 go the right way. This missed our marks. A search with twice the effort, from another seed, found a lower form, by over 0.02 J/m², in 3 of 34 films with an ending or moved ions that keep their phase. The largest gain was 0.09 J/m², or 8% of their mean surface energy. The records give the forms so found, but a film with no such start may have missed as much. With hydrogen on the faces, the levels depend on which of several nearly tied arrangements is lowest. In 33 of our first 94 watered films with several forms, those within 0.1 eV of each other differed by over 0.5 eV in the vacuum's step, and by up to 1.9 eV, or 30% of an ionisation energy. One-shot gaps are wider than self-consistent ones by 10% in TiO2, 32% in CeO2, and within 5% of them in our other compounds that had both."], "members": [{"member": "HfO2", "note": "A film that we count as having left this phase is 0.18 J/m² lower in r²SCAN+rVV10. Its faces have over 11 μC/cm² of uncancelled charge. Any faces with which it leaves its phase are passed over, so its faces needn't be those that it has at other thicknesses. The bare film that its change counts from is only metastable, 0.27 J/m² over one that has left the phase, in r²SCAN+rVV10.", "r²SCAN+rVV10": 3.35, "one-shot HSE06": 4.55, "HSE06": 4.32}, {"member": "ZrO2", "note": "A film that we count as having left this phase is 0.18 J/m² lower in r²SCAN+rVV10. Its faces have over 11 μC/cm² of uncancelled charge. Any faces with which it leaves its phase are passed over, so its faces needn't be those that it has at other thicknesses. The bare film that its change counts from is only metastable, 0.24 J/m² over one that has left the phase, in r²SCAN+rVV10.", "r²SCAN+rVV10": 3.12, "one-shot HSE06": 4.36}, {"member": "Hf0.5Zr0.5O2", "note": "A film that we count as having left this phase is 0.11 J/m² lower in r²SCAN+rVV10. Its faces have over 11 μC/cm² of uncancelled charge. Any faces with which it leaves its phase are passed over, so its faces needn't be those that it has at other thicknesses. The bare film that its change counts from is only metastable, 0.21 J/m² over one that has left the phase, in r²SCAN+rVV10.", "r²SCAN+rVV10": 3.35, "one-shot HSE06": 4.61, "HSE06": 4.42}], "agreement": {"margin": 0.05, "all methods": {"on_each_member's_sign": {"agree": 3, "disagree": 0}, "on_each_pair's_order": {"agree": 2, "disagree": 0, "too_close_to_tell": 1}}, "one-shot HSE06 against r²SCAN+rVV10": {"on_each_member's_sign": {"agree": 3, "disagree": 0}, "on_each_pair's_order": {"agree": 2, "disagree": 0, "too_close_to_tell": 1}, "mean_difference": 1.23, "mean_absolute_difference_as_percent_of_the_mean_size": 37.7, "mean_absolute_difference_in_changes_between_members_as_percent_of_their_mean_size": 26.1}, "HSE06 against r²SCAN+rVV10": {"on_each_member's_sign": {"agree": 2, "disagree": 0}, "on_each_pair's_order": {"agree": 0, "disagree": 0, "too_close_to_tell": 1}, "mean_difference": 1.02, "mean_absolute_difference_as_percent_of_the_mean_size": 30.4, "mean_absolute_difference_in_changes_between_members_as_percent_of_their_mean_size": null}}}, {"quantity": "the energy of the change from the bare film, against free HF at 0 K, in eV for each (HF taken up)", "methods_and_checks": ["Single points, in VASP unless another code is named, on r²SCAN+rVV10 structures that the learned potential PET-MAD searched, at 0 K with static nuclei. One-shot HSE06 is HSE06's energy and levels on r²SCAN+rVV10's orbitals, without self-consistency. It hasn't been checked against measurements. A search with twice the effort, from another seed, found a lower form, by over 0.02 J/m², in 3 of 34 films with an ending or moved ions that keep their phase. The largest gain was 0.09 J/m², or 8% of their mean surface energy. The records give the forms so found, but a film with no such start may have missed as much."], "members": [{"member": "HfO2", "note": "A film that we count as having left this phase is 0.18 J/m² lower in r²SCAN+rVV10. Its faces have over 11 μC/cm² of uncancelled charge. Any faces with which it leaves its phase are passed over, so its faces needn't be those that it has at other thicknesses. The bare film that its change counts from is only metastable, 0.27 J/m² over one that has left the phase, in r²SCAN+rVV10.", "r²SCAN+rVV10": -3.1, "r²SCAN": -3.024, "PBEsol": -2.825, "LDA": -3.089, "one-shot HSE06": -2.901, "HSE06": -2.901}, {"member": "ZrO2", "note": "A film that we count as having left this phase is 0.18 J/m² lower in r²SCAN+rVV10. Its faces have over 11 μC/cm² of uncancelled charge. Any faces with which it leaves its phase are passed over, so its faces needn't be those that it has at other thicknesses. The bare film that its change counts from is only metastable, 0.24 J/m² over one that has left the phase, in r²SCAN+rVV10.", "r²SCAN+rVV10": -2.856, "r²SCAN": -2.779, "PBEsol": -2.583, "LDA": -2.884, "one-shot HSE06": -2.69}, {"member": "Hf0.5Zr0.5O2", "note": "A film that we count as having left this phase is 0.11 J/m² lower in r²SCAN+rVV10. Its faces have over 11 μC/cm² of uncancelled charge. Any faces with which it leaves its phase are passed over, so its faces needn't be those that it has at other thicknesses. The bare film that its change counts from is only metastable, 0.21 J/m² over one that has left the phase, in r²SCAN+rVV10.", "r²SCAN+rVV10": -2.989, "r²SCAN": -2.914, "PBEsol": -2.724, "LDA": -2.983, "one-shot HSE06": -2.804, "HSE06": -2.803}], "agreement": {"margin": 0.03, "all methods": {"on_each_member's_sign": {"agree": 3, "disagree": 0}, "on_each_pair's_order": {"agree": 3, "disagree": 0}}, "r²SCAN against r²SCAN+rVV10": {"on_each_member's_sign": {"agree": 3, "disagree": 0}, "on_each_pair's_order": {"agree": 3, "disagree": 0}, "mean_difference": 0.076, "mean_absolute_difference_as_percent_of_the_mean_size": 2.5, "mean_absolute_difference_in_changes_between_members_as_percent_of_their_mean_size": 0.8}, "PBEsol against r²SCAN+rVV10": {"on_each_member's_sign": {"agree": 3, "disagree": 0}, "on_each_pair's_order": {"agree": 3, "disagree": 0}, "mean_difference": 0.271, "mean_absolute_difference_as_percent_of_the_mean_size": 9.1, "mean_absolute_difference_in_changes_between_members_as_percent_of_their_mean_size": 4.1}, "LDA against r²SCAN+rVV10": {"on_each_member's_sign": {"agree": 3, "disagree": 0}, "on_each_pair's_order": {"agree": 3, "disagree": 0}, "mean_difference": -0.00367, "mean_absolute_difference_as_percent_of_the_mean_size": 0.5, "mean_absolute_difference_in_changes_between_members_as_percent_of_their_mean_size": 16.0}, "one-shot HSE06 against r²SCAN+rVV10": {"on_each_member's_sign": {"agree": 3, "disagree": 0}, "on_each_pair's_order": {"agree": 3, "disagree": 0}, "mean_difference": 0.183, "mean_absolute_difference_as_percent_of_the_mean_size": 6.1, "mean_absolute_difference_in_changes_between_members_as_percent_of_their_mean_size": 13.5}, "HSE06 against r²SCAN+rVV10": {"on_each_member's_sign": {"agree": 2, "disagree": 0}, "on_each_pair's_order": {"agree": 1, "disagree": 0}, "mean_difference": 0.193, "mean_absolute_difference_as_percent_of_the_mean_size": 6.3, "mean_absolute_difference_in_changes_between_members_as_percent_of_their_mean_size": 11.7}}}, {"quantity": "the vacuum's level beside the polarisation's negative face, over that beside its positive one, in eV", "methods_and_checks": ["Single points, in VASP unless another code is named, on r²SCAN+rVV10 structures that the learned potential PET-MAD searched, at 0 K with static nuclei. One-shot HSE06 is HSE06's energy and levels on r²SCAN+rVV10's orbitals, without self-consistency. It hasn't been checked against measurements. A search with twice the effort, from another seed, found a lower form, by over 0.02 J/m², in 3 of 34 films with an ending or moved ions that keep their phase. The largest gain was 0.09 J/m², or 8% of their mean surface energy. The records give the forms so found, but a film with no such start may have missed as much. With hydrogen on the faces, the levels depend on which of several nearly tied arrangements is lowest. In 33 of our first 94 watered films with several forms, those within 0.1 eV of each other differed by over 0.5 eV in the vacuum's step, and by up to 1.9 eV, or 30% of an ionisation energy."], "members": [{"member": "HfO2", "note": "A film that we count as having left this phase is 0.18 J/m² lower in r²SCAN+rVV10. Its faces have over 11 μC/cm² of uncancelled charge. Any faces with which it leaves its phase are passed over, so its faces needn't be those that it has at other thicknesses. The bare film that its change counts from is only metastable, 0.27 J/m² over one that has left the phase, in r²SCAN+rVV10.", "r²SCAN+rVV10": 2.61, "r²SCAN": 2.62, "PBEsol": 2.39, "LDA": 2.35}, {"member": "ZrO2", "note": "A film that we count as having left this phase is 0.18 J/m² lower in r²SCAN+rVV10. Its faces have over 11 μC/cm² of uncancelled charge. Any faces with which it leaves its phase are passed over, so its faces needn't be those that it has at other thicknesses. The bare film that its change counts from is only metastable, 0.24 J/m² over one that has left the phase, in r²SCAN+rVV10.", "r²SCAN+rVV10": 1.95, "r²SCAN": 1.96, "PBEsol": 1.79, "LDA": 1.8}, {"member": "Hf0.5Zr0.5O2", "note": "A film that we count as having left this phase is 0.11 J/m² lower in r²SCAN+rVV10. Its faces have over 11 μC/cm² of uncancelled charge. Any faces with which it leaves its phase are passed over, so its faces needn't be those that it has at other thicknesses. The bare film that its change counts from is only metastable, 0.21 J/m² over one that has left the phase, in r²SCAN+rVV10.", "r²SCAN+rVV10": 2.21, "r²SCAN": 2.22, "PBEsol": 2.02, "LDA": 2.01}], "agreement": {"margin": 0.05, "all methods": {"on_each_member's_sign": {"agree": 3, "disagree": 0}, "on_each_pair's_order": {"agree": 3, "disagree": 0}}, "r²SCAN against r²SCAN+rVV10": {"on_each_member's_sign": {"agree": 3, "disagree": 0}, "on_each_pair's_order": {"agree": 3, "disagree": 0}, "mean_difference": 0.01, "mean_absolute_difference_as_percent_of_the_mean_size": 0.4, "mean_absolute_difference_in_changes_between_members_as_percent_of_their_mean_size": 0.0}, "PBEsol against r²SCAN+rVV10": {"on_each_member's_sign": {"agree": 3, "disagree": 0}, "on_each_pair's_order": {"agree": 3, "disagree": 0}, "mean_difference": -0.19, "mean_absolute_difference_as_percent_of_the_mean_size": 8.4, "mean_absolute_difference_in_changes_between_members_as_percent_of_their_mean_size": 9.1}, "LDA against r²SCAN+rVV10": {"on_each_member's_sign": {"agree": 3, "disagree": 0}, "on_each_pair's_order": {"agree": 3, "disagree": 0}, "mean_difference": -0.203, "mean_absolute_difference_as_percent_of_the_mean_size": 9.0, "mean_absolute_difference_in_changes_between_members_as_percent_of_their_mean_size": 16.7}}}, {"quantity": "the polar shift in the film's middle, as a percentage of the crystal's", "methods_and_checks": ["Single points, in VASP unless another code is named, on r²SCAN+rVV10 structures that the learned potential PET-MAD searched, at 0 K with static nuclei. One-shot HSE06 is HSE06's energy and levels on r²SCAN+rVV10's orbitals, without self-consistency. It hasn't been checked against measurements. A search with twice the effort, from another seed, found a lower form, by over 0.02 J/m², in 3 of 34 films with an ending or moved ions that keep their phase. The largest gain was 0.09 J/m², or 8% of their mean surface energy. The records give the forms so found, but a film with no such start may have missed as much. With hydrogen on the faces, the levels depend on which of several nearly tied arrangements is lowest. In 33 of our first 94 watered films with several forms, those within 0.1 eV of each other differed by over 0.5 eV in the vacuum's step, and by up to 1.9 eV, or 30% of an ionisation energy."], "members": [{"member": "HfO2", "note": "A film that we count as having left this phase is 0.18 J/m² lower in r²SCAN+rVV10. Its faces have over 11 μC/cm² of uncancelled charge. Any faces with which it leaves its phase are passed over, so its faces needn't be those that it has at other thicknesses. The bare film that its change counts from is only metastable, 0.27 J/m² over one that has left the phase, in r²SCAN+rVV10.", "r²SCAN+rVV10": 49.0}, {"member": "ZrO2", "note": "A film that we count as having left this phase is 0.18 J/m² lower in r²SCAN+rVV10. Its faces have over 11 μC/cm² of uncancelled charge. Any faces with which it leaves its phase are passed over, so its faces needn't be those that it has at other thicknesses. The bare film that its change counts from is only metastable, 0.24 J/m² over one that has left the phase, in r²SCAN+rVV10.", "r²SCAN+rVV10": 48.0}, {"member": "Hf0.5Zr0.5O2", "note": "A film that we count as having left this phase is 0.11 J/m² lower in r²SCAN+rVV10. Its faces have over 11 μC/cm² of uncancelled charge. Any faces with which it leaves its phase are passed over, so its faces needn't be those that it has at other thicknesses. The bare film that its change counts from is only metastable, 0.21 J/m² over one that has left the phase, in r²SCAN+rVV10.", "r²SCAN+rVV10": 49.0}]}]}